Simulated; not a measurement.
{"formula": "C17H16O", "space_group": "P2_1", "property": "relaxed structure and formation energy", "method": {"name": "r²SCAN+rVV10", "program": "dft", "known_error": "On molecular and organic crystals with hydrogen in our tests, none with a Hubbard U, it put 14 formation energies 0.1 eV per atom below their measured enthalpies, and made volumes 5% too small, on average. Its competing phases and elements may have used any of our builds. Put on one zero, their energies agreed within 0.13 meV per atom in nine of ten, but about one magnetic run in fifty ended in another state."}, "notes": ["The hull is built from a list of measured and predicted phases of these elements, in the same method. Most of those were relaxed by a learned potential and then loosely by DFT, which in a few left the potential's cell as it was.", "The formation energy leaves out zero-point energy, which matters with so much hydrogen.", "The cohesive energy is relative to free atoms, and not to free molecules.", "An organic compound can lie far above the hull and still keep, since its bonds change only over high barriers.", "The groups are judged by their atoms' distances, and leave out bonds to metals.", "A label such as C1 counts that element's sites, in the structure's order.", "The formation energy is relative to graphite, H₂ molecules and O₂ molecules.", "Our list of phases has no other structure of this formula, so none was compared.", "In a crystal of molecules, the gap in r²SCAN+rVV10 was typically 35 to 45% narrower than by G₀W₀ in our tests."], "structure": {"cell": {"a": 5.998, "b": 7.289, "c": 13.324, "beta": 95.98}, "sites": [["C", "2a", 0.0177, 0, 0.4274], ["C", "2a", 0.076, 0.7451, 0.2508], ["C", "2a", 0.0766, 0.8375, 0.0281], ["C", "2a", 0.1206, 0.8354, 0.9276], ["C", "2a", 0.1438, 0.2871, 0.7082], ["C", "2a", 0.1638, 0.3991, 0.6299], ["C", "2a", 0.1824, 0.9154, 0.2101], ["C", "2a", 0.215, 0.0801, 0.3775], ["C", "2a", 0.2271, 0.9149, 0.1036], ["C", "2a", 0.2411, 0.8174, 0.7304], ["C", "2a", 0.2409, 0.0606, 0.2702], ["C", "2a", 0.2417, 0.6579, 0.3299], ["C", "2a", 0.2517, 0.9191, 0.4519], ["C", "2a", 0.3142, 0.7374, 0.4179], ["C", "2a", 0.3206, 0.9102, 0.9013], ["C", "2a", 0.4252, 0.9916, 0.0744], ["C", "2a", 0.4719, 0.9904, 0.9751], ["H", "2a", 0.0005, 0.7727, 0.8717], ["H", "2a", 0.0325, 0.5848, 0.5121], ["H", "2a", 0.0438, 0.6478, 0.1889], ["H", "2a", 0.0801, 0.2783, 0.9532], ["H", "2a", 0.0858, 0.8946, 0.712], ["H", "2a", 0.201, 0.6781, 0.7529], ["H", "2a", 0.2939, 0.2233, 0.7454], ["H", "2a", 0.2704, 0.2112, 0.4098], ["H", "2a", 0.3307, 0.4223, 0.6075], ["H", "2a", 0.3083, 0.5244, 0.3122], ["H", "2a", 0.3152, 0.1783, 0.2361], ["H", "2a", 0.3325, 0.8108, 0.6641], ["H", "2a", 0.3286, 0.9586, 0.5259], ["H", "2a", 0.3725, 0.5468, 0.0461], ["H", "2a", 0.4337, 0.6636, 0.4697], ["H", "2a", 0.4519, 0.5473, 0.8683], ["O", "2a", 0.3857, 0.907, 0.8063]], "relaxed_in": "r²SCAN+rVV10", "before_relaxation": {"source": "a measured one from the Crystallography Open Database", "space_group": "P2_1", "cell": {"a": 6.108, "b": 7.445, "c": 13.477, "beta": 94.89}, "sites": [["C", "2a", 0.0268, 0, 0.426], ["C", "2a", 0.0803, 0.7508, 0.2505], ["C", "2a", 0.0809, 0.8417, 0.0291], ["C", "2a", 0.1234, 0.8388, 0.9292], ["C", "2a", 0.135, 0.2927, 0.7063], ["C", "2a", 0.1522, 0.4014, 0.6296], ["C", "2a", 0.1847, 0.9183, 0.2091], ["C", "2a", 0.2193, 0.0785, 0.3748], ["C", "2a", 0.2281, 0.9172, 0.1021], ["C", "2a", 0.2396, 0.8236, 0.7317], ["C", "2a", 0.2416, 0.0594, 0.2675], ["C", "2a", 0.2427, 0.6641, 0.3272], ["C", "2a", 0.2548, 0.9199, 0.4478], ["C", "2a", 0.3141, 0.7409, 0.4125], ["C", "2a", 0.3175, 0.9129, 0.9012], ["C", "2a", 0.4215, 0.9925, 0.071], ["C", "2a", 0.4656, 0.9913, 0.9723], ["H", "2a", 0.0205, 0.7867, 0.8807], ["H", "2a", 0.0222, 0.5765, 0.519], ["H", "2a", 0.0496, 0.6639, 0.1945], ["H", "2a", 0.052, 0.2908, 0.952], ["H", "2a", 0.0992, 0.8877, 0.7228], ["H", "2a", 0.2139, 0.6999, 0.7527], ["H", "2a", 0.2651, 0.238, 0.736], ["H", "2a", 0.2733, 0.1962, 0.4031], ["H", "2a", 0.2952, 0.4171, 0.6083], ["H", "2a", 0.2964, 0.5479, 0.3133], ["H", "2a", 0.3038, 0.1589, 0.2359], ["H", "2a", 0.3085, 0.8224, 0.6687], ["H", "2a", 0.3285, 0.9532, 0.5144], ["H", "2a", 0.403, 0.5441, 0.047], ["H", "2a", 0.4143, 0.6733, 0.4555], ["H", "2a", 0.4755, 0.5456, 0.8809], ["O", "2a", 0.3808, 0.9118, 0.8058]]}}, "values": {"formation_energy_eV_per_atom": 0.004, "energy_above_hull_meV_per_atom": 230, "cohesive_energy_eV_per_atom": 5.03, "band_gap_eV": 3.35, "gap_is_direct": false, "least_direct_gap_eV": 3.37, "density_g_per_cm3": 1.35, "volume_Å3_per_atom": 8.52, "magnetic_order": "none", "covalent_groups_of_non_metals_per_formula_unit": {"C17H16O": 1}, "dimensions_of_bonding": 0, "is_polar": true, "nearest_neighbours_Å": {"C–H": 1.08, "C–C": 1.34, "C–O": 1.36}, "neighbours": {"C1, C2, C8 and C13": "1 H at 1.08 to 1.09 Å and 3 C at 1.46 to 1.54 Å", "C3, C4, C6, C11, C14, C16 and C17": "1 H at 1.08 to 1.09 Å and 2 C at 1.34 to 1.46 Å (C–C–C 119 to 128°)", "C5 and C12": "1 H at 1.09 Å and 2 C (1 at 1.34 and 1 at 1.51 Å) (C–C–C 124°)", "C7 and C9": "3 C at 1.35 to 1.52 Å", "C10": "3 H at 1.09 Å and 1 O at 1.42 Å", "C15": "1 O at 1.36 Å and 2 C at 1.40 Å", "H1, H2, H3, H4, H5, H6, H7, H8, H9, H10, H11, H12, H13, H14, H15 and H16": "1 C at 1.08 to 1.09 Å", "O": "2 C at 1.36 and 1.42 Å (117° apart)"}, "lowest_mixture_of_other_formulas": [{"formula": "CH4", "space_group": "I-43m", "share_of_atoms": 0.515, "formation_energy_eV_per_atom": -0.258, "structure_is_from": "the Materials Project"}, {"formula": "C", "share_of_atoms": 0.397}, {"formula": "H2O", "space_group": "R-3", "share_of_atoms": 0.088, "formation_energy_eV_per_atom": -1.067, "structure_is_from": "the Materials Project"}], "energy_above_that_mixture_meV_per_atom": 230}, "measured": ["Measured at 150 K: a = 6.108 Å, b = 7.445 Å, c = 13.477 Å and β = 94.89° (Patel et al., Journal of the American Chemical Society, 2020; COD 4134172). The relaxed volume is 5.1% smaller. In the measured cell, the relaxed fractional coordinates put every atom but H within 0.08 Å of its measured place, and every H within 0.23 Å. A measured place of H is often rough, above all where it was found with X-rays, which hardly see H and put it too near the atom that it is bonded to."], "notes_on_the_results": {"notes": ["DFT reaches this structure both by itself and after a learned potential has taken the relaxation's first steps. No distortion of lower symmetry was looked for, except any that an order of spins or orbitals brings, so the crystal may be unstable against one.", "Its volume ends 5% smaller than in the measured structure from which it began. The calculation leaves out thermal and zero-point expansion.", "The strongest bonds, judged by their lengths, form separate C₁₇H₁₆O groups, and the shortest contact between those is H–H at 2.06 Å. Between atoms other than H it is C–O at 3.33 Å.", "No moments survive from a start with parallel spins.", "The band gap is indirect, from a point near k = (0.18, 0, 0.13) to the zone-boundary point k = (0, 0, 0.5). At their nearest, the two edges' k-points lie 0.24 Å⁻¹ apart. The least direct gap lies at the zone-boundary point k = (0, 0, 0.5). Here k is in the reciprocal axes of the conventional cell."]}, "run_times": {"relaxation_and_ground_state": ["The learned potential PET-MAD, first guess at the structure, which DFT may not use (68 atoms): 34 s on 4 vCPUs (Intel Xeon).", "r²SCAN+rVV10 single point, 2 runs (68 atoms, spin-polarised): 17 s (16 k-points) and 18 s (18 k-points) on 16 vCPUs (AMD EPYC).", "r²SCAN+rVV10 relaxation, 3 runs (68 atoms): from 22 s (72 k-points, 2 steps) to 35 s (18 k-points, 12 steps) on 16 vCPUs (AMD EPYC), summing to 81 s.", "r²SCAN+rVV10 single point with band energies, 2 runs (68 atoms, 16 k-points): 28 s (bands at 43 k-points) and 35 s (bands at 57 k-points) on 16 vCPUs (AMD EPYC).", "Together these used 50 vCPU-minutes."]}}